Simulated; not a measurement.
{"series": "Ions by the loss of H from CH₄₋ₙBrₙ, in the gas", "what_changes": "the number of H ligands that Br replaces, n", "about": "These values are gathered from the members' own records, and the series may have further members that aren't given here. A pair of members is compared in the methods that have both. The methods disagree on it if two put it in opposite orders, each by more than any stated margin, and it's otherwise too close to tell if one is within that margin. Signs are counted likewise. A percentage is null where the mean size is within the margin. Agreement between methods doesn't show that they're right.", "quantities": [{"quantity": "the threshold at 0 K of dissociative attachment, with the electron on what is lost, in eV", "methods_and_checks": ["A threshold is the least energy that an electron has to bring for the parts at rest, with no barrier or resonance calculated, and a negative one means that the step gives out energy. Single points in PySCF, in a triple-zeta basis with diffuse functions (quadruple zeta for CCSD(T)), on ωB97X-D3(BJ) structures, with a shared spin–orbit shift and, unless the value is vertical, zero-point energy. A member may never have been made. Each ion has the lowest form that any start reached. Other isomers weren't searched for, and may lie lower. Thresholds of attachment aren't checked against measurements."], "members": [{"member": "e⁻ + CH4 → CH3 + H⁻", "ωB97M-V": 3.69, "PBE0-D3(BJ)": 3.74, "r²SCAN-D4": 3.57, "B2GP-PLYP-D3(BJ)": 3.85, "CCSD(T)": 3.71}, {"member": "e⁻ + CH3Br → CH2Br + H⁻", "ωB97M-V": 3.5, "PBE0-D3(BJ)": 3.53, "r²SCAN-D4": 3.36, "B2GP-PLYP-D3(BJ)": 3.68, "CCSD(T)": 3.54}, {"member": "e⁻ + CH2Br2 → CHBr2 + H⁻", "ωB97M-V": 3.36, "PBE0-D3(BJ)": 3.37, "r²SCAN-D4": 3.21, "B2GP-PLYP-D3(BJ)": 3.53, "CCSD(T)": 3.4}, {"member": "e⁻ + CHBr3 → CBr3 + H⁻", "ωB97M-V": 3.22, "PBE0-D3(BJ)": 3.2, "r²SCAN-D4": 3.05, "B2GP-PLYP-D3(BJ)": 3.37, "CCSD(T)": 3.25}], "agreement": {"margin": 0.05, "all methods": {"on_each_member's_sign": {"agree": 4, "disagree": 0}, "on_each_pair's_order": {"agree": 6, "disagree": 0}}, "PBE0-D3(BJ) against ωB97M-V": {"on_each_member's_sign": {"agree": 4, "disagree": 0}, "on_each_pair's_order": {"agree": 6, "disagree": 0}, "mean_difference": 0.0175, "mean_absolute_difference_as_percent_of_the_mean_size": 0.8, "mean_absolute_difference_in_changes_between_members_as_percent_of_their_mean_size": 14.8}, "r²SCAN-D4 against ωB97M-V": {"on_each_member's_sign": {"agree": 4, "disagree": 0}, "on_each_pair's_order": {"agree": 6, "disagree": 0}, "mean_difference": -0.145, "mean_absolute_difference_as_percent_of_the_mean_size": 4.2, "mean_absolute_difference_in_changes_between_members_as_percent_of_their_mean_size": 10.3}, "B2GP-PLYP-D3(BJ) against ωB97M-V": {"on_each_member's_sign": {"agree": 4, "disagree": 0}, "on_each_pair's_order": {"agree": 6, "disagree": 0}, "mean_difference": 0.165, "mean_absolute_difference_as_percent_of_the_mean_size": 4.8, "mean_absolute_difference_in_changes_between_members_as_percent_of_their_mean_size": 6.5}, "CCSD(T) against ωB97M-V": {"on_each_member's_sign": {"agree": 4, "disagree": 0}, "on_each_pair's_order": {"agree": 6, "disagree": 0}, "mean_difference": 0.0325, "mean_absolute_difference_as_percent_of_the_mean_size": 0.9, "mean_absolute_difference_in_changes_between_members_as_percent_of_their_mean_size": 4.5}}}, {"quantity": "the threshold at 0 K of dissociative ionisation, in eV", "methods_and_checks": ["A threshold is the least energy that an electron has to bring for the parts at rest, with no barrier or resonance calculated, and a negative one means that the step gives out energy. Single points in PySCF, in a triple-zeta basis with diffuse functions (quadruple zeta for CCSD(T)), on ωB97X-D3(BJ) structures, with a shared spin–orbit shift and, unless the value is vertical, zero-point energy. A member may never have been made. Each ion has the lowest form that any start reached. Other isomers weren't searched for, and may lie lower. The check that follows covers only the members that are marked as within it. On 16 measured thresholds of dissociative ionisation (of halomethanes, three hydrides and three carbonyls), ωB97M-V is off by a mean of 0.25 eV (2.1%), which passes the limit of 3% that was set beforehand, as do its trends."], "members": [{"member": "e⁻ + CH4 → CH3⁺ + H + 2 e⁻", "note": "It's within the check.", "ωB97M-V": 14.19, "PBE0-D3(BJ)": 14.32, "r²SCAN-D4": 14.4, "B2GP-PLYP-D3(BJ)": 14.14, "CCSD(T)": 14.24}, {"member": "e⁻ + CH3Br → CH2Br⁺ + H + 2 e⁻", "note": "It's within the check.", "ωB97M-V": 12.82, "PBE0-D3(BJ)": 12.83, "r²SCAN-D4": 12.83, "B2GP-PLYP-D3(BJ)": 12.76, "CCSD(T)": 12.82}, {"member": "e⁻ + CH2Br2 → CHBr2⁺ + H + 2 e⁻", "note": "It's within the check.", "ωB97M-V": 12.17, "PBE0-D3(BJ)": 12.07, "r²SCAN-D4": 12.0, "B2GP-PLYP-D3(BJ)": 12.07, "CCSD(T)": 12.2}, {"member": "e⁻ + CHBr3 → CBr3⁺ + H + 2 e⁻", "note": "It's within the check.", "ωB97M-V": 11.76, "PBE0-D3(BJ)": 11.6, "r²SCAN-D4": 11.51, "B2GP-PLYP-D3(BJ)": 11.62, "CCSD(T)": 11.8}], "agreement": {"margin": 0.05, "all methods": {"on_each_member's_sign": {"agree": 4, "disagree": 0}, "on_each_pair's_order": {"agree": 6, "disagree": 0}}, "PBE0-D3(BJ) against ωB97M-V": {"on_each_member's_sign": {"agree": 4, "disagree": 0}, "on_each_pair's_order": {"agree": 6, "disagree": 0}, "mean_difference": -0.03, "mean_absolute_difference_as_percent_of_the_mean_size": 0.8, "mean_absolute_difference_in_changes_between_members_as_percent_of_their_mean_size": 12.3}, "r²SCAN-D4 against ωB97M-V": {"on_each_member's_sign": {"agree": 4, "disagree": 0}, "on_each_pair's_order": {"agree": 6, "disagree": 0}, "mean_difference": -0.05, "mean_absolute_difference_as_percent_of_the_mean_size": 1.3, "mean_absolute_difference_in_changes_between_members_as_percent_of_their_mean_size": 19.6}, "B2GP-PLYP-D3(BJ) against ωB97M-V": {"on_each_member's_sign": {"agree": 4, "disagree": 0}, "on_each_pair's_order": {"agree": 6, "disagree": 0}, "mean_difference": -0.0875, "mean_absolute_difference_as_percent_of_the_mean_size": 0.7, "mean_absolute_difference_in_changes_between_members_as_percent_of_their_mean_size": 3.9}, "CCSD(T) against ωB97M-V": {"on_each_member's_sign": {"agree": 4, "disagree": 0}, "on_each_pair's_order": {"agree": 6, "disagree": 0}, "mean_difference": 0.03, "mean_absolute_difference_as_percent_of_the_mean_size": 0.2, "mean_absolute_difference_in_changes_between_members_as_percent_of_their_mean_size": 2.0}}}, {"quantity": "the threshold at 0 K of dissociative attachment, with the electron on what remains, in eV", "methods_and_checks": ["A threshold is the least energy that an electron has to bring for the parts at rest, with no barrier or resonance calculated, and a negative one means that the step gives out energy. Single points in PySCF, in a triple-zeta basis with diffuse functions (quadruple zeta for CCSD(T)), on ωB97X-D3(BJ) structures, with a shared spin–orbit shift and, unless the value is vertical, zero-point energy. A member may never have been made. Each ion has the lowest form that any start reached. Other isomers weren't searched for, and may lie lower. Thresholds of attachment aren't checked against measurements."], "members": [{"member": "e⁻ + CH4 → CH3⁻ + H", "ωB97M-V": 4.4, "PBE0-D3(BJ)": 4.4, "r²SCAN-D4": 4.38, "B2GP-PLYP-D3(BJ)": 4.41, "CCSD(T)": 4.38}, {"member": "e⁻ + CH3Br → CH2Br⁻ + H", "ωB97M-V": 3.36, "PBE0-D3(BJ)": 3.38, "r²SCAN-D4": 3.34, "B2GP-PLYP-D3(BJ)": 3.39, "CCSD(T)": 3.36}, {"member": "e⁻ + CH2Br2 → CHBr2⁻ + H", "ωB97M-V": 2.44, "PBE0-D3(BJ)": 2.42, "r²SCAN-D4": 2.33, "B2GP-PLYP-D3(BJ)": 2.43, "CCSD(T)": 2.39}, {"member": "e⁻ + CHBr3 → CBr3⁻ + H", "ωB97M-V": 1.69, "PBE0-D3(BJ)": 1.62, "r²SCAN-D4": 1.46, "B2GP-PLYP-D3(BJ)": 1.63, "CCSD(T)": 1.59}], "agreement": {"margin": 0.05, "all methods": {"on_each_member's_sign": {"agree": 4, "disagree": 0}, "on_each_pair's_order": {"agree": 6, "disagree": 0}}, "PBE0-D3(BJ) against ωB97M-V": {"on_each_member's_sign": {"agree": 4, "disagree": 0}, "on_each_pair's_order": {"agree": 6, "disagree": 0}, "mean_difference": -0.0175, "mean_absolute_difference_as_percent_of_the_mean_size": 0.9, "mean_absolute_difference_in_changes_between_members_as_percent_of_their_mean_size": 3.2}, "r²SCAN-D4 against ωB97M-V": {"on_each_member's_sign": {"agree": 4, "disagree": 0}, "on_each_pair's_order": {"agree": 6, "disagree": 0}, "mean_difference": -0.095, "mean_absolute_difference_as_percent_of_the_mean_size": 3.2, "mean_absolute_difference_in_changes_between_members_as_percent_of_their_mean_size": 8.0}, "B2GP-PLYP-D3(BJ) against ωB97M-V": {"on_each_member's_sign": {"agree": 4, "disagree": 0}, "on_each_pair's_order": {"agree": 6, "disagree": 0}, "mean_difference": -0.0075, "mean_absolute_difference_as_percent_of_the_mean_size": 0.9, "mean_absolute_difference_in_changes_between_members_as_percent_of_their_mean_size": 3.2}, "CCSD(T) against ωB97M-V": {"on_each_member's_sign": {"agree": 4, "disagree": 0}, "on_each_pair's_order": {"agree": 6, "disagree": 0}, "mean_difference": -0.0425, "mean_absolute_difference_as_percent_of_the_mean_size": 1.4, "mean_absolute_difference_in_changes_between_members_as_percent_of_their_mean_size": 3.6}}}]}